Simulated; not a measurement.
{"formula": "Li2YScS4", "space_group": "P2/m", "property": "band gap", "method": {"name": "HSE06, without phonons or spin–orbit coupling, but for the values that name the coupling", "program": "dft", "known_error": "In our tests on 150 semiconductors to which it gave 1 to 4 eV, HSE06 missed the measured gap by 0.3 eV on average, and was up to about 1 eV too narrow in ionic ones."}, "notes": ["HSE06's band edges were sought on its k-mesh, at points where the ground state's bands lie at or near their edges, and where its own levels pointed to a narrower gap. So a place that symmetry doesn't fix is usually taken from those bands, and is only rough.", "Coordinates of k are in the reciprocal axes of the conventional cell."], "values": {"band_gap_eV": 2.67, "gap_type": "indirect", "valence_top_at": "near k = (0.07, 0.05, −0.15)", "conduction_bottom_at": "zone-boundary point k = (0.5, 0.5, −0.5)", "least_direct_gap_eV": 2.72, "least_direct_gap_at": "Γ", "band_gap_with_spin_orbit_eV": 2.66}, "structure": {"cell": {"a": 6.509, "b": 3.802, "c": 6.589, "beta": 109.71}, "sites": [["Li", "1a", 0, 0, 0], ["Li", "1f", 0, 0.5, 0.5], ["Y", "1e", 0.5, 0.5, 0], ["Sc", "1g", 0.5, 0, 0.5], ["S", "2m", 0.2524, 0, 0.7389], ["S", "2n", 0.2584, 0.5, 0.2638]], "relaxed_in": "r²SCAN", "starting_structure": "a calculated one from the Alexandria database"}, "ground_state": {"method": "r²SCAN", "program": "dft", "energy_above_hull_meV_per_atom": 13, "band_gap_eV": 2.06, "magnetic_order": "none"}, "notes_on_the_results": {"notes": ["The gap with spin–orbit coupling is HSE06's, less the 0.01 eV that the coupling takes from the gap in r²SCAN on this structure."]}, "run_times": {"this_property": ["HSE06 single point with band energies (8 atoms, 54 k-points, bands at 5 k-points): 19 s on 16 vCPUs (Intel Xeon).", "r²SCAN+SOC single point with band energies (8 atoms, 54 k-points, with a search for the band edges over many further k-points): 14 s on 16 vCPUs (Intel Xeon).", "Together these used 8.8 vCPU-minutes.", "Of these, the runs added for a study of the band edges with spin–orbit coupling (methods run: r²SCAN+SOC) used 3.7 vCPU-minutes.", "A calculation may also rest on runs that weren't added for it."]}}